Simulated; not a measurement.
{"formula": "Pt5AgSi", "space_group": "P4/mmm", "property": "surface energy and work function", "of": {"face": "(0 0 1)", "terminations": ["PtAg, with 2 Pt at 2.10 Å beneath it as cut", "2 Pt, with Si at 1.45 Å beneath it as cut"]}, "method": {"name": "r²SCAN on a slab", "program": "dft", "known_error": "In our r²SCAN tests, work functions were 0.2 eV too low on average and up to 0.7 (37 faces of 16 crystals), and five elements' mean surface energies within 21% of measurement; compounds' are untested."}, "notes": ["The surface stress is rough: in our test on one face of a metal, it went from 0.8 to 1.9 N/m with the mesh and the thickness.", "The cut breaks 26.0 Pt–Ag (2.88 Å) and 26.0 Pt–Pt (2.88 Å) bonds per nm², for the two new faces together.", "The slab's two sides differ, so its energy and stress are their means, and any pair of numbers is in the order of the terminations.", "The slab is bare and stoichiometric. A learned potential (PET-OMat) chose its cut and starting positions, from which r²SCAN relaxed it, with its middle held. A reconstruction may have been missed, and no other thickness was tried.", "The values leave out spin–orbit coupling."], "values": {"mean_surface_energy_J_per_m2": 1.59, "work_function_eV": [4.99, 5.56], "mean_tensile_surface_stress_averaged_over_directions_N_per_m": 3.6, "outer_atoms_move_out_from_slab_middle_A": [{"Pt": -0.13, "Ag": 0.07}, {"Pt": -0.05}]}, "structure": {"cell": {"a": 3.925, "c": 7.103}, "sites": [["Pt", "1a", 0, 0, 0], ["Pt", "4i", 0, 0.5, 0.2958], ["Ag", "1c", 0.5, 0.5, 0], ["Si", "1b", 0, 0, 0.5]], "relaxed_in": "r²SCAN", "starting_structure": "a calculated one from the Materials Project", "slab": {"atoms": 28, "thickness_A": 14.2, "surface_cell": {"a": 5.55, "b": 5.55, "gamma": 90.0}}}, "ground_state": {"method": "r²SCAN", "program": "dft", "energy_above_hull_meV_per_atom": 52, "magnetic_order": "none"}, "notes_on_the_results": {"notes": ["Relaxing doubles the face's cell."]}, "run_times": {"this_property": ["The learned potential PET-OMat, first guess at the structure, which DFT may not use (7 atoms): 11 s on 4 vCPUs (AMD EPYC).", "The learned potential PET-OMat, screening and relaxations of candidate slabs, 4 runs (at most 112 atoms): from 33 s (1 face) to 2.0 min (13 faces) on 16 vCPUs, summing to 4.3 min.", "r²SCAN relaxation in a fixed cell, 6 runs (cell with vacuum): from 18 s (28 atoms, 49 k-points, 4 steps) to 2.2 min (56 atoms, 25 k-points, 6 steps) on 16 vCPUs, summing to 7.0 min.", "r²SCAN single point, 8 runs: from 12 s (14 atoms, 833 k-points) to 1.9 min (28 atoms, 98 k-points, cell with vacuum) on 16 vCPUs, summing to 7.9 min.", "r²SCAN single point, 2 runs (7 atoms): 55 s (1,904 k-points) and 1.9 min (1,862 k-points) on 4 vCPUs (Intel Xeon).", "r²SCAN single point (14 atoms, 10×10×10 k-mesh): 26 s on 4 vCPUs (Intel Xeon 6975P-C).", "Together these used 5.3 vCPU-hours.", "These runs were for 6 cuts of its faces together."]}}